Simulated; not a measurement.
{"formula": "Rb2TlCrBr6", "space_group": "P2_1/c", "property": "magnetic ground state among collinear orders", "method": {"name": "r²SCAN+U+rVV10 (U = 1 eV on Cr)", "program": "dft", "known_error": "On oxides and halides with a U in our tests, it told rightly whether a magnet has a net moment or is an antiferromagnet in 158 of 184, missed measured ordered moments by 0.3 μB on average, and gave an order to 10 of 11 that really have none. Its competing phases and elements may have used any of our builds. Put on one zero, their energies agreed within 0.13 meV per atom in nine of ten, but about one magnetic run in fifty ended in another state."}, "notes": ["The moments are spins alone, and a site's is that within a sphere whose radius is about 0.4 of its atom's shortest bond.", "The values with spin–orbit coupling rest on a further run, with no atom moved and the spins started along c. All the others leave it out.", "In our tests on five chlorides and bromides, the gap in r²SCAN with a U was up to 1.5 eV too narrow."], "caution": "Some of these results are doubtful; see the notes after them.", "structure": {"cell": {"a": 7.507, "b": 8.051, "c": 13.411, "beta": 124.46}, "sites": [["Rb", "4e", 0.2829, 0.0763, 0.754], ["Tl", "2a", 0, 0, 0], ["Cr", "2d", 0.5, 0, 0.5], ["Br", "4e", 0.1987, 0.0111, 0.2779], ["Br", "4e", 0.2563, 0.6643, 0.0381], ["Br", "4e", 0.3737, 0.2294, 0.0374]], "relaxed_in": "r²SCAN+U+rVV10 (U = 1 eV on Cr)", "starting_structure": "a calculated one from the Alexandria database"}, "values": {"magnetic_order": "antiferromagnetic", "kind_of_order_is_decided_in_this_method": true, "net_moment_μB_per_formula_unit": 0.0, "site_moments_μB": {"Cr": [2.94, -2.94]}, "with_spin_orbit": {"sizes_of_spin_moments_μB": {"Cr": 2.95}}, "without_it_on_the_same_k_points": {"sizes_of_spin_moments_μB": {"Cr": 2.94}}, "list_of_orders": [{"order": "the ground state's order (spins opposed in all of the Cr–Cr pairs at 7.50 Å and none at 7.78 Å)", "energy_meV_per_magnetic_atom": -4.2}, {"order": "spins opposed in all of the Cr–Cr pairs at 7.50 Å and all at 7.78 Å", "energy_meV_per_magnetic_atom": -4.0}, {"order": "spins opposed in none of the Cr–Cr pairs at 7.50 Å and half at 7.78 Å", "energy_meV_per_magnetic_atom": -2.3}, {"order": "spins opposed in all of the Cr–Cr pairs at 7.50 Å and half at 7.78 Å", "energy_meV_per_magnetic_atom": -1.8}, {"order": "parallel spins", "energy_meV_per_magnetic_atom": 0}]}, "ground_state": {"method": "r²SCAN+U+rVV10", "program": "dft", "energy_above_hull_meV_per_atom": 29}, "notes_on_the_results": {"notes": ["By their coarse meshes of k-points, the list's energies can be several meV off.", "Spins are opposed in all of the Cr–Cr pairs at 7.51 Å and in none at 7.78 Å. The spins form alternating (1 0 −2) layers, 6.2 Å apart. With its spins parallel, the net moment is 3.00 μB per formula unit, which counts the spin outside the spheres too.", "This is the lowest state found from seven collinear starts. The list's distances and energies, per Cr, are from rougher runs with fewer k-points, on the structure relaxed from parallel spins. With the two compared states relaxed and with the full k-points, this state lies 3.8 meV per Cr below parallel spins. The list leaves out further states, from −1.6 up."]}}